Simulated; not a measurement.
{"formula": "SrLa2Mn3O9", "space_group": "P-3m1", "property": "magnetic moments under pressure", "method": {"name": "r²SCAN+U (U = 1.7 eV on Mn), from cells of slightly less and more volume with the shape and atoms relaxed, at 0 K", "program": "dft", "known_error": "In our tests of r²SCAN on three strongly magnetic metals, the net moment's fall with pressure was within 12% of the measured one in two of them, but three times too small in YFe₂, and in 29 crystals whose d ln m/d ln V was 1 or more, another meta-GGA found no magnetic order in half, and typically differed by a factor of two in the rest."}, "notes": ["The remaining notes are on the crystal's structure and ground state.", "r²SCAN+U can choose the wrong magnetic order, or give one to a crystal that really has none."], "caution": "The crystal's structure or ground state is in some doubt; see the notes after the results.", "values": {"log_moment_slope_with_log_volume": 0.36, "hydrostatic_bulk_modulus_GPa": 185}, "structure": {"cell": {"a": 5.482, "c": 6.71}, "sites": [["Sr", "1a", 0, 0, 0], ["La", "2d", "1/3", "2/3", 0.3312], ["Mn", "1b", 0, 0, 0.5], ["Mn", "2d", "1/3", "2/3", 0.835], ["O", "3e", 0.5, 0, 0], ["O", "6i", 0.1689, 0.8311, 0.66]], "relaxed_in": "r²SCAN+U (U = 1.7 eV on Mn)", "starting_structure": "a calculated one from the Alexandria database"}, "ground_state": {"method": "r²SCAN+U", "program": "dft", "energy_above_hull_meV_per_atom": 13, "magnetic_order": "ferromagnetic"}, "notes_on_the_results": {"notes": ["With 2% less and more volume (steps of 0.02 in ln V), and the shape and atoms relaxed, in the same magnetic order, the pressure changes by +3.88 and −3.53 GPa, which is a bulk modulus of 185 GPa. Each 1% of volume changes a by 0.33% and c by 0.33%.", "The integral of the spin density's size, which is 0.80 μB per atom, changes by −0.70% when squeezed and by +0.74% when stretched, so d ln m/d ln V is 0.36. The net moment doesn't change.", "The remaining notes are on the crystal's structure and ground state.", "The crystal lies 13 meV per atom above another structure of this formula, one from Alexandria in space group P-3c1.", "The Mn ions lie on a symmetry axis and, by a rough count from the net moment, may have their d level partly filled, and no run started from a Jahn–Teller distortion that alternates from ion to ion. So r²SCAN+U could have missed a gap that needs such a distortion, or an order of the orbitals or charges.", "The crystal comes out as a metal with its U, which suits insulators: a U favours moments, and an order of charges or orbitals that would open a gap can be missed."]}, "run_times": {"this_property": ["r²SCAN+U relaxation in a fixed cell, 5 runs (15 atoms, 486 k-points, spin-polarised): from 20 s (1 step) to 68 s (4 steps) on 16 vCPUs (Intel Xeon), summing to 3.5 min."]}}